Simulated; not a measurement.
{"formula": "KHF2", "space_group": "I4/mcm", "property": "relaxed structure and ground state", "method": {"name": "LAK", "program": "VASP 6.6.1", "in_general": "The crystal is relaxed with density functional theory in VASP, a plane-wave PAW code, using LAK, a meta-GGA functional, with spin. DFT starts from a learned potential's guess (PET-MAD or PET-OMat) where that lies near the starting structure, and from the starting structure too where the guess goes far. A few collinear magnetic orders are tried wherever a moment survives, and the relaxation keeps the starting symmetry unless such an order lowers it. All this is at 0 K, for perfectly ordered crystals, without zero-point energy, spin–orbit coupling, a Hubbard U or long-range dispersion forces. VASP gives the energies, forces and stresses, and our own optimiser moves the atoms and the cell, with the stress corrected for the finite cutoff."}, "structure": {"cell": {"a": 5.552, "c": 6.633}, "sites": [["K", "4a", 0, 0, 0.25], ["H", "4d", 0, 0.5, 0], ["F", "8h", 0.1454, 0.6454, 0]], "relaxed_in": "LAK", "starting_structure": "a measured one from the Crystallography Open Database", "before_relaxation": {"space_group": "I4/mcm", "cell": {"a": 5.67, "c": 6.81}, "sites": [["K", "4a", 0, 0, 0.25], ["H", "4d", 0, 0.5, 0], ["F", "8h", 0.1408, 0.6408, 0]]}}, "values": {"volume_Å3_per_atom": 12.78, "density_g_per_cm3": 2.54, "formation_energy_eV_per_atom": -2.482, "band_gap_eV": 7.8, "least_direct_gap_eV": 7.86, "magnetic_order": "none"}, "measured": ["Measured at an unlisted temperature: a = 5.670 Å and c = 6.810 Å (Peterson and Levy, The Journal of Chemical Physics, 1952; COD 1009029). The relaxed volume is 6.6% smaller. In the measured cell, the relaxed fractional coordinates put every atom within 0.04 Å of its measured place."], "notes_on_the_results": {"notes": ["Relaxed KHF₂: space group I4/mcm, 8 atoms in the primitive cell, 12.78 Å³ per atom, 2.54 g/cm³", "Neighbours: K has 8 F at 2.70 Å [KF₈ square antiprism]. H has 2 F at 1.14 Å (180° apart). F has 1 H at 1.14 Å and 4 K at 2.70 Å. The shortest K–K distance is 3.32 Å.", "Formation energy: −2.482 eV per atom, from bcc K (space group Im-3m), H₂ molecules and F₂ molecules.", "Magnetism: no moments survive from a start with parallel spins.", "Band gap (LAK): 7.80 eV, indirect, from the zone-boundary point k = (0, 0, 1) to Γ. The least direct gap is 7.86 eV, at Γ. Here k is in the reciprocal axes of the conventional cell."]}, "run_times": {"this_calculation": ["VASP, LAK single point, 2 runs (8 atoms): 58 s (75 k-points, spin-polarised, light settings) and 65 s (192 k-points) on 4 vCPUs (AMD EPYC).", "The learned potential PET-OMat, finite-difference Hessian to precondition DFT's relaxation (8 atoms): 13 s on 4 vCPUs (AMD EPYC).", "VASP, LAK relaxation (8 atoms, 75 k-points, 3 steps): 1.8 min on 4 vCPUs (AMD EPYC).", "VASP, LAK single point with band energies (8 atoms, 5×5×5 k-mesh, bands at 65 k-points): 3.2 min on 4 vCPUs (AMD EPYC).", "Together these used 29 vCPU-minutes."]}}